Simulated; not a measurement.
{"formula": "VGeSi", "space_group": "P3_212", "property": "relaxed structure and formation energy", "method": {"name": "r²SCAN", "program": "dft", "known_error": "On magnetic metals in our tests, it missed measured formation enthalpies by 0.08 eV per atom and volumes by 2% on average. Its competing phases and elements may have used any of our builds. Put on one zero, their energies agreed within 0.13 meV per atom in nine of ten, but about one magnetic run in fifty ended in another state."}, "notes": ["A learned potential took the relaxation's first steps, and DFT finished it. No distortion of lower symmetry was looked for, except any that an order of spins or orbitals brings, so the crystal may be unstable against one.", "The hull is built from a list of measured and predicted phases of these elements, in the same method. Most of those were relaxed by a learned potential and then loosely by DFT, which in a few left the potential's cell as it was.", "In our tests the cohesive energies of 22 transition metals missed by 0.4 eV per atom on average, and a compound carries its elements' errors in proportion.", "The states at the Fermi level are averaged over about 0.1 eV.", "The formation energy is relative to bcc V, diamond Ge and diamond Si.", "Our list of phases has no other structure of this formula, so none was compared.", "The relaxed crystal is itself among the listed phases, one from the Materials Project."], "caution": "Some of these results are doubtful; see the notes after them.", "structure": {"cell": {"a": 4.653, "c": 6.457}, "sites": [["V", "3a", 0.1642, 0.8358, "2/3"], ["Ge", "3a", 0.5021, 0.4979, "2/3"], ["Si", "3a", 0.8312, 0.1688, "2/3"]], "relaxed_in": "r²SCAN", "before_relaxation": {"source": "a calculated one from the Alexandria database", "space_group": "P3_212", "cell": {"a": 4.687, "c": 6.499}, "sites": [["V", "3a", 0.1641, 0.8359, "2/3"], ["Ge", "3a", 0.502, 0.498, "2/3"], ["Si", "3a", 0.8315, 0.1685, "2/3"]]}}, "values": {"formation_energy_eV_per_atom": -0.261, "energy_above_hull_meV_per_atom": 109, "cohesive_energy_eV_per_atom": 4.67, "band_gap_eV": 0.0, "states_at_fermi_level_per_eV_per_atom": 0.44, "unenhanced_sommerfeld_coefficient_mJ_per_K2_per_mol_of_atoms": 1.05, "density_g_per_cm3": 6.24, "volume_Å3_per_atom": 13.45, "magnetic_order": "ferromagnetic", "kind_of_order_is_decided_in_this_method": false, "net_moment_μB_per_formula_unit": 0.3, "dimensions_of_bonding": 3, "is_polar": false, "nearest_neighbours_Å": {"Ge–Si": 2.53, "V–Si": 2.54}, "neighbours": {"V": "5 Si (2 at 2.54, 1 at 2.68 and 2 at 2.69 Å), 5 Ge (2 at 2.55, 2 at 2.67 and 1 at 2.72 Å) and 4 V (2 at 3.14 and 2 at 3.19 Å)", "Ge": "5 Si (2 at 2.53, 1 at 2.65 and 2 at 2.70 Å) and 5 V (2 at 2.55, 2 at 2.67 and 1 at 2.72 Å)", "Si": "5 Ge (2 at 2.53, 1 at 2.65 and 2 at 2.70 Å) and 5 V (2 at 2.54, 1 at 2.68 and 2 at 2.69 Å)"}, "shortest_distances_of_other_pairs_Å": {"Si–Si": 3.15, "Ge–Ge": 3.15}, "lowest_mixture_of_other_formulas": [{"formula": "V5Si3", "space_group": "I4/mcm", "share_of_atoms": 0.381, "formation_energy_eV_per_atom": -0.622, "structure_is_from": "the Materials Project"}, {"formula": "Ge", "share_of_atoms": 0.333}, {"formula": "VSi2", "space_group": "P6_222", "share_of_atoms": 0.286, "formation_energy_eV_per_atom": -0.464, "structure_is_from": "the Materials Project"}], "energy_above_that_mixture_meV_per_atom": 109}, "notes_on_the_results": {"notes": ["The magnetic order is undecided, since the lowest states are too close to rank with confidence. DFT often gives a metal weak moments that the real one lacks, so this one's may not be real."]}, "run_times": {"relaxation_and_ground_state": ["The learned potential PET-OMat, first guess at the structure, which DFT may not use (9 atoms): 9 s on 4 vCPUs (AMD EPYC).", "r²SCAN single point, 5 runs (9 atoms): from 9 s (294 k-points, light settings) to 25 s (968 k-points) on 4 vCPUs (Intel Xeon), summing to 91 s.", "r²SCAN single point, 6 runs (spin-polarised): from 12 s (18 atoms, 147 k-points, light settings) to 38 s (18 atoms, 192 k-points, light settings) on 16 vCPUs (Intel Xeon), summing to 2.6 min.", "r²SCAN relaxation, 2 runs (9 atoms, 384 k-points, 5 steps): 8 s (spin-polarised) and 8 s on 16 vCPUs.", "r²SCAN single point with band energies (9 atoms, 968 k-points, bands at 208 k-points, spin-polarised): 26 s on 16 vCPUs (Intel Xeon).", "Together these used 60 vCPU-minutes."]}}